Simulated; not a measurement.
{"formula": "TlC4O2F2", "space_group": "P-1", "property": "orbital make-up of the electronic states", "method": {"name": "r²SCAN, with Löwdin's projections of the states", "program": "our DFT code", "known_error": "In our tests on 61 crystals, our DFT code and VASP agreed within 0.05 eV on a centre and 1 point on a share nine times in ten, but another choice of orbitals often changes a share by 10 to 60% of itself, and typically moves a centre by 0.1 eV, or by 0.3 for an early metal's d and 0.7 for a metal's p."}, "notes": ["Our DFT code projects the states on free atoms' orbitals, made orthogonal by Löwdin's method, and our own script averages over energy, so counts and shares are approximate.", "A shell's centre is the mean energy of the middle 80% of its filled states, over all its element's atoms, and its marks are the means around their 10% and 90% points. Its count includes its share of the bonds, so a formally empty shell has one too.", "What a shell has below the lowest energy that is counted, as in the 2s bands of N, O and F, is left out, so its count can be short.", "Energies are from the valence-band top, and states are counted down to −12 eV, or −17 for Tl 6s. A shell may have gaps between its marks, so its centre is a mean and needn't be a level. Weight in a distant band can pull a mark far out, and the centre too.", "The shares of the highest filled and the lowest empty state are means over any states that are degenerate with them. Those within 0.3 eV can differ, since a flatter band nearby can outweigh that state.", "The rest of the states lies in shells that aren't named, such as most elements' outer s, or in no orbital, as between the atoms.", "These states are calculated without spin–orbit coupling, which would split Tl 6p.", "The remaining notes are on the crystal's structure and ground state.", "The gap in r²SCAN is typically 20 to 30% too narrow, by our tests."], "structure": {"cell": {"a": 3.692, "b": 6.804, "c": 10.156, "alpha": 106.77, "beta": 93.74, "gamma": 92.96}, "sites": [["Tl", "2i", 0.1755, 0.2871, 0.0914], ["C", "2i", 0.3844, 0.8856, 0.5819], ["C", "2i", 0.4, 0.7943, 0.4417], ["C", "2i", 0.4643, 0.1912, 0.7979], ["C", "2i", 0.484, 0.0934, 0.6446], ["O", "2i", 0.3353, 0.3637, 0.8352], ["O", "2i", 0.4247, 0.9088, 0.1226], ["F", "2i", 0.2568, 0.7672, 0.656], ["F", "2i", 0.288, 0.5954, 0.3912]], "relaxed_in": "r²SCAN", "starting_structure": "a measured one from the Crystallography Open Database"}, "values": {"filled_shells": {"Tl 6s": {"electrons_per_atom": 1.9, "centre_eV": -2.52, "lower_mark_eV": -5.2, "upper_mark_eV": -0.3}, "Tl 6p": {"electrons_per_atom": 0.5, "centre_eV": -3.65, "lower_mark_eV": -7.9, "upper_mark_eV": -0.5}, "C 2p": {"electrons_per_atom": 2.2, "centre_eV": -5.6, "lower_mark_eV": -9.8, "upper_mark_eV": -0.6}, "O 2p": {"electrons_per_atom": 4.7, "centre_eV": -2.87, "lower_mark_eV": -6.6, "upper_mark_eV": -0.4}, "F 2p": {"electrons_per_atom": 5.2, "centre_eV": -5.97, "lower_mark_eV": -9.2, "upper_mark_eV": -3.2}}, "shares_within_0.3_eV_of_the_valence_band_top_percent": {"O 2p": 40, "C 2p": 36, "F 2p": 11, "Tl 6s": 10, "Tl 6p": 1, "the rest": 2}, "shares_within_0.3_eV_of_the_conduction_band_bottom_percent": {"C 2p": 66, "O 2p": 16, "Tl 6p": 12, "F 2p": 2, "the rest": 4}, "shares_of_the_highest_filled_state_percent": {"O 2p": 65, "Tl 6s": 15, "C 2p": 12, "Tl 6p": 3, "F 2p": 2, "the rest": 4}, "shares_of_the_lowest_empty_state_percent": {"C 2p": 60, "Tl 6p": 21, "O 2p": 14, "F 2p": 2, "the rest": 4}}, "ground_state": {"method": "r²SCAN", "program": "our DFT code", "energy_above_hull_meV_per_atom": 264, "magnetic_order": "none"}, "run_times": {"this_property": ["Our DFT code, r²SCAN single point with density of states (18 atoms, 84 k-points, 810-point k-mesh for the density of states): 40 s on 16 vCPUs (AMD EPYC)."]}}